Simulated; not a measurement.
{"formula": "Sc2Se3", "space_group": "Fddd", "property": "point defect", "of": {"defect": "Br on Se's site", "site": ["Se", "16e", 0.3704, 0.125, 0.125]}, "method": {"name": "r²SCAN supercell at one k-point, searched from several starting structures in PBEsol, corrected for its size, and set against HSE06's band edges", "program": "VASP 6.6.1, with our DFT code for the band edges and the permittivity, and pydefect 0.10.1 for the correction", "known_error": "Twenty donors' levels were 0.15 eV from measured ones on average, but the seven deeper than 0.1 eV were 0.4 off and the worst 1.4; formation energies were 0.5 eV off for Schottky and Frenkel pairs, nearly all in halides, and a like calculation of neutral oxygen vacancies was 0.8 eV off."}, "notes": ["Charges from +1 to −1 were calculated, in a supercell of 60 atoms whose images lie 10.9 Å apart. There, at one mean-value k-point, away from Γ, VASP relaxed nine defect structures with PBEsol, and then, with r²SCAN, the best at each charge that the defect held. A relaxation stops, often at its first step in the second functional, once it is predicted to gain under 4 meV more in the first or 8 meV in the second, and that gain is counted. One that runs out of steps may have up to 50 meV left. The size correction (after Kumagai and Oba) uses a static permittivity of 21 to 22 by axis. Of two sites it is on the one that is lowest at a charge of +1, by 0.03 eV in PBEsol. Its other charges were started only there, and on another site its levels may differ.", "Only the nearest neighbours are listed, so longer bonds may be left out."], "caution": "Some of these results are doubtful; see the notes after them.", "structure": {"origin_choice": 2, "cell": {"a": 7.724, "b": 10.88, "c": 23.077}, "sites": [["Sc", "16g", 0.125, 0.125, 0.042], ["Sc", "16g", 0.125, 0.125, 0.3762], ["Se", "16e", 0.3704, 0.125, 0.125], ["Se", "32h", 0.1198, 0.3722, 0.2066]], "relaxed_in": "r²SCAN", "starting_structure": "a calculated one from the Materials Project"}, "values": {"host_band_gap_eV": 1.46, "stable_charges": [1, 0], "further_charges_may_be_stable": true, "transition_levels": [{"charges": "+1/0", "above_valence_band_eV": 1.44, "below_conduction_band_eV": 0.02, "kind": "shallow donor"}], "formation_energy_with_fermi_level_at_valence_band_top_eV": {"+1": -1.07, "0": 0.37}, "formation_energy_with_fermi_level_in_mid_gap_eV": -0.34, "growth_for_these_energies": {"favours_the_defect": "most", "chemical_potentials_from_elements_at_0_K_eV": {"Br": -2.0, "Se": -2.03}, "in_equilibrium_with": ["solid Sc₃Se₄ (structure by analogy)", "solid ScSeBr from Alexandria"]}}, "ground_state": {"method": "r²SCAN", "program": "our DFT code", "energy_above_hull_meV_per_atom": 0, "magnetic_order": "none"}, "notes_on_the_results": {"notes": ["Aligned by the mean electrostatic potential, HSE06's valence-band top lies 0.20 eV below r²SCAN's, and its conduction-band bottom 0.27 eV above r²SCAN's, whose gap is 0.99 eV with the supercell's settings. Unless it is said below, a deep level stays put while those edges move, so its depth changes by that edge's shift.", "The level (+1/0) is shallow: no deeper state of its electron was found by a search that began in PBEsol, and a hydrogen-like model with a calculated band mass of 0.52 free-electron masses binds it by roughly 0.016 eV.", "At a charge of +1, it has 4 Sc at 2.85 Å, where Se had 4 Sc at 2.69 to 2.72 Å.", "At a charge of −1 the extra electrons spread widely from each of the search's usual starting structures that settled in PBEsol, whose conduction band lies too low. So four distorted starting structures were relaxed again at a k-point where that band lies 0.21 eV higher. None gave a settled structure with those electrons localised in the gap. A DX centre isn't ruled out.", "Br₂ is taken as no richer than at 1000 K and 1 bar, and all else is at 0 K. With the Fermi level less than 1.07 eV above the valence-band top its energy is below zero, so it would form until it had pushed the Fermi level back.", "The remaining notes are on the crystal's structure and ground state.", "At its size, the gap in r²SCAN is typically 20 to 40% too narrow, by our tests, and can be under half the real one."]}, "run_times": {"this_property": ["Our DFT code, r²SCAN single point (20 atoms, 25 k-points): 17 s on 4 vCPUs (Intel Xeon Platinum 8488C).", "Our DFT code, HSE06 single point (20 atoms, 32 k-points): 48 min on 32 vCPUs (AMD EPYC).", "Our DFT code, r²SCAN single point with band energies (20 atoms, 63 k-points, bands at 4 k-points): 27 s on 4 vCPUs (AMD EPYC).", "Our DFT code, r²SCAN DFPT Γ-point phonons, permittivity and Born charges with their ground state (20 atoms, 48 k-points, further k-points of its own for the field's response): 8 s on one H100 GPU.", "pydefect, finite-size charge corrections, 8 runs: 2 to 3 s each on 4 vCPUs, summing to 22 s.", "Its runs, timed or not, include those on the perfect crystal, and any on an element, but not those behind its hull of competing phases."]}}